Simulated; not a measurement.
{"formula": "CeMg2Ag4", "space_group": "I4/mmm", "property": "electric field gradients and quadrupole couplings", "method": {"name": "r²SCAN", "program": "dft", "known_error": "In our tests on 74 crystals, none a known magnet or with a U, 83 quadrupole couplings lay typically 10% from the measured ones, but small ones can be far off, and in four salts with nearly degenerate d orbitals Fe's Mössbauer splittings were mostly 1.6 to 3 times too large."}, "notes": ["The gradients are for atoms at rest. Vzz is the tensor's principal value of largest size. A coupling is the size of eQVzz/h, for the isotope's tabulated quadrupole moment Q (Stone, IAEA, INDC(NDS)-0833, 2021).", "Spin–orbit coupling is left out, which can move the gradients at and beside Ce. In our tests it moved some heavy elements' by next to nothing, and Bi's in Bi₂Se₃ by over half.", "The gradients are those of the magnetic state, whose order, uneven filling of the orbitals or slight distortion can give a site a gradient or an asymmetry that the structure's symmetry forbids. Where it makes a site's atoms differ, the largest is given. An NQR line leaves out the hyperfine field of that order, which would split it.", "The remaining notes are on the crystal's structure and ground state.", "r²SCAN leaves the 4f electron of trivalent Ce at the Fermi level, which can make an insulator a metal. A partly filled 4f shell has several states in r²SCAN, and a calculation can end in one that is up to 0.1 eV per atom above the lowest.", "r²SCAN can give a metal moments that are too large, or that the real one lacks, and can choose the wrong order."], "caution": "Some of these results are doubtful; see the notes after them.", "structure": {"cell": {"a": 7.139, "c": 5.645}, "sites": [["Ce", "2a", 0, 0, 0], ["Mg", "4d", 0, 0.5, 0.25], ["Ag", "8h", 0.3051, 0.3051, 0]], "relaxed_in": "r²SCAN", "starting_structure": "a calculated one, made by putting other elements into a structure from the Materials Project or the Crystallography Open Database and relaxing it with the learned potential PET-OMat"}, "values": {"sites": {"Ce": {"Vzz_1e21_V_per_m2": null}, "Mg": {"Vzz_1e21_V_per_m2": 0.14, "asymmetry": 0.26, "Vzz_axis": "along c (towards a neighbouring Mg)", "isotope": "25Mg", "quadrupole_coupling_size_MHz": 0.651, "highest_NQR_line_MHz": 0.193}, "Ag": {"Vzz_1e21_V_per_m2": 5.98, "asymmetry": 0.15}}}, "ground_state": {"method": "r²SCAN", "program": "dft", "energy_above_hull_meV_per_atom": 0, "magnetic_order": "antiferromagnetic"}, "notes_on_the_results": {"notes": ["In 10²¹ V/m², Vzz comes out as −1.36 (asymmetry 0.23) at Ce. That isn't given as a value, since the f shell may be partly filled, and this calculation can't be relied on for which of its orbitals are filled.", "At Mg, a coarser mesh of k-points changes the gradient by 17%.", "At Ag, a coarser mesh of k-points may change the gradient by up to a quarter, or by 0.04 × 10²¹ V/m² where it is small."]}, "run_times": {"this_property": ["r²SCAN single point with electric field gradients, with its SCF unconverged, 4 runs (14 atoms, spin-polarised): from 2.8 min (360 k-points) to 37 min (720 k-points) on 16 vCPUs, summing to 63 min.", "r²SCAN single point with electric field gradients, 2 runs (14 atoms, spin-polarised): 7.2 min (360 k-points) and 30 min (720 k-points) on 32 vCPUs.", "Together these used 37 vCPU-hours."]}}